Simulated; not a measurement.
{"material": "amorphous Al₆₇Hf₁₇La₁₆ oxide", "nominal_atomic_percent": {"Al": 25.92, "Hf": 6.58, "La": 6.19, "O": 61.32}, "how_its_cells_were_made": "The learned potential PET-MAD-S 1.6 cooled 6 melts of about 100 atoms (starting temperature 2800 to 3600 K) at 62 to 79 K/ps, with its pressure corrected to DFT's, to 45% of their starting temperature, and then to 300 K in a few ps. VASP, in r²SCAN+rVV10 without spin, then relaxed each glass's atoms and volume at 0 K. Springs kept the hot anions from pairing. So fast a quench leaves more disorder than a real glass has, and the composition may really crystallise or unmix.", "cells": 6, "density": {"method": "The volume that VASP's r²SCAN+rVV10 gave after the learned potential's quench.", "known_error": "It was 4% from the measured density (root mean square) in 45 oxide glasses and dense films.", "g_per_cm3": 5.0}, "thermal_conductivity": {"method": "Calculated by the harmonic theory of Allen and Feldman, in r²SCAN+rVV10 without spin, by our plane-wave PAW DFT code. That relaxed each cell's atoms again at its volume, to 0.003 eV/Å, and found its force constants by perturbation theory, at 500 eV and Γ. They were interpolated to 4×4×4 wavevectors, with the long-ranged forces of the Born charges. A mode's diffusivity sums its couplings to the others by the heat flux, and we gave that sum's delta function a Gaussian's standard deviation of 1.3 to 1.4 meV, which is four spacings of the lower half of the modes. The modes have Bose–Einstein statistics, and the structure is frozen at every temperature. Anharmonicity, the long free paths of sound waves, any electrons' heat and a film's interfaces are left out.", "known_error": "It usually reads low, and it failed its check on films. For about 55 bulk oxide glasses at room temperature, it gave a median 0.8 of the measured value, and 0.65 to 1.1 for eight in ten. About a quarter of those were measured as diffusivities, which we multiplied by our own heat capacities. For 19 oxide and nitride films the median was 0.8 too, but that range was 0.5 to 1.6, and it predicted the changes between one laboratory's films no better than assuming none. In–Zn and In–Ga–Zn oxides read 0.45 to 0.75, and no oxide of Hf or Zr could be checked. Other temperatures are nearly unchecked, and the cold values can be much lower still, as Si₃N₄'s was at 100 K.", "numerical_tests": "In tests on three to fourteen oxide cells each, other k-points, a higher cutoff or HSE06 moved the value at 300 K by under 2%. Twice the atoms moved Al₂O₃'s by 2%, and SiO₂'s by −1 ± 8%. VASP's force constants, with our own sum, agreed within 3% in two cells.", "cautions": ["Some of these results are doubtful; see the notes after them."], "at_300_k_w_per_m_k": 0.926, "its_standard_error_over_the_cells": 0.02, "by_cell_at_300_k_w_per_m_k": {"1": 0.924, "2": 0.99, "3": 0.88, "4": 0.946, "5": 0.899, "6": 0.918}, "thermal_diffusivity_at_300_k_mm2_per_s": 0.397, "by_temperature_w_per_m_k": {"100 K": 0.398, "150 K": 0.59, "200 K": 0.737, "250 K": 0.846, "300 K": 0.926, "400 K": 1.03, "500 K": 1.09, "600 K": 1.13}, "notes_on_the_results": {"cautions": ["In cell 4, some interpolated modes away from Γ are imaginary, and are left out.", "In cell 4, halving or doubling the Gaussian changes the value at 100 K by 12%."]}}, "minimum_thermal_conductivity": {"method": "Cahill and Pohl's formula, for comparison, with the speeds of sound from Voigt's averages of VASP's r²SCAN+rVV10 elastic constants. For those a learned potential proposed how the ions follow a strain.", "known_error": "For about 75 oxides and nitrides, the value at 300 K was a median 1.0 times the measured one, and 0.7 to 1.6 for eight in ten. Such cells' Young's moduli average about a fifth under the measured ones, so the speeds are probably a tenth low.", "longitudinal_and_transverse_speeds_km_per_s": [5.9, 3.14], "at_300_k_w_per_m_k": 1.1, "at_high_temperature_w_per_m_k": 1.3}, "thermodynamics": {"method": "Our harmonic sums over the same r²SCAN+rVV10 modes of our DFT code, at constant volume.", "known_error": "They weren't checked against measurements. They leave out anharmonicity, expansion, the glass transition and the configurational entropy.", "heat_capacity_j_per_g_k": {"100 K": 0.171, "150 K": 0.269, "200 K": 0.351, "250 K": 0.416, "300 K": 0.467, "400 K": 0.536, "500 K": 0.577, "600 K": 0.603}, "vibrational_entropy_at_300_k_j_per_k_and_mole_of_atoms": 16.8, "zero_point_energy_mev_per_atom": 80.4}, "vibrations": {"method": "Our sums over the same harmonic r²SCAN+rVV10 modes and Allen–Feldman diffusivities of our DFT code, with the cells pooled. A participation ratio is 1 where all atoms share a mode's energy equally.", "known_error": "They weren't checked against measurements. In four cells of various glasses, VASP's wavenumbers agreed within about 5 cm⁻¹ (root mean square). So small a cell describes the lowest band poorly, and overstates a localised mode's participation ratio.", "columns": ["per cent of the modes", "their mean diffusivity in mm²/s", "per cent of the conductivity at 300 K", "their mean participation ratio at Γ", "per cent of the infrared intensity at Γ, by the Born charges of every cell"], "by_wavenumber_per_cm": {"0 to 100": [6.9, 0.595, 14.7, 0.14, 1.1], "100 to 200": [14.5, 0.429, 21.6, 0.32, 4.9], "200 to 300": [14.6, 0.427, 20.2, 0.45, 8.9], "300 to 400": [14.3, 0.417, 17.3, 0.44, 12.1], "400 to 500": [11.9, 0.363, 10.9, 0.4, 11.7], "500 to 600": [9.8, 0.291, 6.0, 0.33, 16.3], "600 to 700": [9.7, 0.269, 4.5, 0.3, 17.5], "700 to 800": [8.6, 0.237, 2.8, 0.24, 15.0], "800 to 900": [7.2, 0.23, 1.8, 0.19, 9.1], "900 to 1000": [2.4, 0.159, 0.3, 0.09, 3.1], "1000 to 1100": [0.1, 0.025, 0.0, 0.02, 0.2]}}, "dielectric_response": {"method": "Perturbation theory in r²SCAN+rVV10 by our DFT code, on a shifted 2×2×2 mesh, with the ions' part from the harmonic modes at Γ. One soft mode can dominate that part in a cell, so these are medians over every cell.", "known_error": "These weren't themselves checked against measurements. In 356 oxide cells both constants were a median 2% above those of a method in VASP, whose static constant erred by about 25% against measured oxides. That one was 1.6 to 1.8 times too high for five of nine films with much La or Zr, and only 0.4 to 0.6 of the four highest measured constants, those of Nb₂O₅, SrTa₂O₆, LaLuO₃ and a bismuth borate.", "electronic_dielectric_constant": 3.32, "static_dielectric_constant": 13.5, "mean_born_charges_e": {"Al": 2.78, "Hf": 4.63, "La": 4.04, "O": -2.07}}, "run_times": ["r²SCAN+rVV10 relaxation, perturbation theory with a field and Allen–Feldman sums in our DFT code, 6 runs (98 to 101 atoms): 450 to 562 s each on 16 vCPUs (AMD EPYC)."]}